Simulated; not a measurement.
{"formula": "CaWON2", "space_group": "Pmc2_1", "property": "band gap", "method": {"name": "HSE06, without phonons or spin–orbit coupling, but for the values that name the coupling", "program": "dft", "known_error": "In our tests on 25 oxides of early transition metals to which it gave 2 to 4 eV, HSE06 missed the measured gap, mostly an edge of absorption, by 0.4 eV on average, and was usually too wide."}, "notes": ["HSE06's band edges were sought on its k-mesh, at points where the ground state's bands lie at or near their edges, and where its own levels pointed to a narrower gap. So a place that symmetry doesn't fix is usually taken from those bands, and is only rough.", "The change that spin–orbit coupling makes to the gap is from HSE06 made self-consistent with it.", "Coordinates of k are in the reciprocal axes of the conventional cell."], "structure": {"cell": {"a": 3.626, "b": 6.101, "c": 5.801}, "sites": [["Ca", "2a", 0, 0.1614, 0], ["W", "2b", 0.5, 0.3154, 0.4797], ["O", "2b", 0.5, 0.1027, 0.7203], ["N", "2a", 0, 0.2299, 0.4074], ["N", "2b", 0.5, 0.431, 0.1347]], "relaxed_in": "r²SCAN", "starting_structure": "a calculated one from the Open Quantum Materials Database"}, "values": {"band_gap_eV": 2.44, "gap_type": "indirect", "valence_top_at": "zone-boundary point k = (0.5, 0.5, 0.5)", "conduction_bottom_at": "near k = (0, 0.27, 0)", "least_direct_gap_eV": 2.64, "least_direct_gap_at": "zone-boundary point k = (0, 0.5, 0)", "band_gap_with_spin_orbit_eV": 2.39, "least_direct_gap_with_spin_orbit_eV": 2.61}, "ground_state": {"method": "r²SCAN", "program": "dft", "energy_above_hull_meV_per_atom": 0, "band_gap_eV": 1.77, "band_gap_with_spin_orbit_eV": 1.72, "magnetic_order": "none"}, "run_times": {"this_property": ["HSE06 single point with band energies, 2 runs (10 atoms): 10 s (45 k-points, bands at 3 k-points) and 12 s (64 k-points, bands at 4 k-points) on 16 vCPUs (AMD EPYC).", "HSE06+SOC single point with band energies (10 atoms, 45 k-points, bands at 3 k-points): 56 s on 16 vCPUs (AMD EPYC).", "Together these used 21 vCPU-minutes."]}}